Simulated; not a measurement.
{"fragment": "MoO", "formula": "MoO", "face": "Mo(321)", "about": "Part of a network of reactions for the thermal atomic layer deposition of Mo on itself. The slab was cut from the crystal at rev-vdW-DF2's lattice (a = 3.149 Å), and is 8.2 Å thick, with its lowest 45% of atoms held. It has narrow (110) terraces, between close-packed steps. In rev-vdW-DF2's tests of this slab with Cl, CO and an adatom, a finer k-mesh than the energies' moved an energy of adsorption by up to 0.02 eV (0.9%), a wider cell (where the site was the same) by 0.010 eV (0.5%), and more held layers by 0.007 eV (0.4%), where the percentages are of those energies' mean size.", "method": "Plane-wave PAW DFT. rev-vdW-DF2 made the structures and vibrations, from starts that learned potentials proposed, and r²SCAN+rVV10, optB88-vdW and RPBE are single points on those structures. optB88-vdW is close kin to rev-vdW-DF2, so their agreement shows little, and RPBE has no dispersion, so it binds large fragments too weakly. A star marks what is adsorbed. Each fragment is alone in its cell on a clean face, where a film that grows is crowded and rough. Energies are electronic, with no zero-point energy unless they say so. The slab is Mo66, with its lowest 30 atoms held, in a cell of 1.11 nm² by 22.5 Å, with a dipole correction. Its k-mesh is 2×2 shifted for structures and 3×3 for energies, which are extrapolated from a Gaussian smearing of 0.2 eV. Each energy had a search for lower electronic states. rev-vdW-DF2's also tested for a magnet, and the other methods have spin only where it found one. Free molecules and solids were relaxed in rev-vdW-DF2 too, in cells and meshes of their own, and each method has one cutoff for them and the slab. Atoms count as bonded within 1.22 times the sum of their covalent radii plus 0.1 Å, and hollows of different stacking aren't told apart. Wavenumbers are with the slab held still, so by the reduced mass the stretch of a bond to one of its atoms is too low, by up to about half where that atom is much the lighter.", "search": "The learned potential PET-MAD relaxed 40 starts, which were made by docking it at random sites. It then tried 16 changes to the lowest. Another learned potential relaxed 48 more starts. DFT relaxed 2 of the proposed structures.", "known_errors": ["Against 9 binding energies of H, O and small molecules on Ru, Rh and Ir, derived from measurements, the mean absolute error was 0.33 eV (29% of the mean size) in rev-vdW-DF2, 0.49 (43%) in r²SCAN+rVV10, 0.33 (29%) in optB88-vdW and 0.29 (25%) in RPBE. In rev-vdW-DF2, all of them were too strong. RPBE's error is mostly that of NH₃ and two alkanes, which it binds too weakly or not at all. In rev-vdW-DF2, 7 differences between them of over 0.2 eV (0.61 on average) were 25% off, and 100% had the right sign. So rev-vdW-DF2 missed our pass mark (0.2 eV and 25%, with differences under 50% off and 85% right in sign). Trends between faces are barely tested. No measured case had a halogen, a precursor or a large ligand, or was on Mo or a compound.", "In all 26 whole reactions that were checked against tabulated enthalpies (of metal halides, carbonyls and RuO₄), all four methods put the way from the gaseous precursor to the film too far uphill, by a mean 1.6 to 1.9 eV a molecule (47% to 57% of the mean size). Their spread doesn't show this error, and how it's shared among the steps is unknown.", "A random 75 early fragments were searched again, about three times as hard and from another seed. In rev-vdW-DF2 that found a state over 0.1 eV lower (3% of a mean formation energy) in 6 of them, by at most 0.8 eV. The larger ones among them had had about 50 to 65 starts on PET-MAD, where later ones have 112."], "formation_energy_eV": {"reaction": "Mo(solid) + H2O(g) → MoO* + H2(g)", "rev-vdW-DF2": -1.48, "r²SCAN+rVV10": -1.58, "optB88-vdW": -1.58, "RPBE": -1.15, "range": "0.43 eV, 30% of their mean size (0.10 eV without RPBE)", "signs": "agree"}, "in_rev-vdW-DF2": {"bonded": "Mo to 6 Mo; O to 2 Mo", "bonds_to_the_slab_Å": {"Mo1–Mo(s)": [2.4, 2.58, 2.81, 2.83, 2.98, 3.07], "O2–Mo(s)": [2.02, 2.07]}, "own_bonds_Å": {"Mo1–O2": 2.06}, "bader_charge_e": -0.81, "bader_charges_e": {"Mo1": 0.29, "O2": -1.1}, "work_function_eV": {"clean": 4.45, "with_it": 4.5}, "d_band_centre_of_the_bonded_atoms_when_clean_eV": -0.2, "largest_move_of_a_slab_atom_Å": 0.13, "wavenumbers_cm-1": "105 131 202 306 360 495", "poses_and_their_eV_above_it_on_the_structures_mesh": [["Mo to 6 Mo; O to 2 Mo", 0.0], ["Mo to 5 Mo; O to 2 Mo", 0.53]], "structure_Å": "Mo1 0.00 0.00 0.70; O2 -1.50 -1.20 1.45; Mo(s) -0.90 0.10 -1.53; Mo(s) 1.14 -1.79 -1.40; Mo(s) 0.05 2.48 -0.66; Mo(s) 2.08 0.63 -0.70; Mo(s) -2.94 -0.70 0.12; Mo(s) -0.85 -2.60 0.07"}, "run_times": ["a search for a fragment's poses with the learned potential PET-MAD (68 atoms): 136 s on 16 vCPUs (AMD EPYC).", "relaxations with a learned potential, and not DFT (68 atoms): 4 s on one shared H100.", "rev-vdW-DF2 relaxation of a slab, 3 runs (66 to 68 atoms): 29 to 155 s each on 16 vCPUs (AMD EPYC).", "rev-vdW-DF2 single point on a slab, with a search for lower electronic states, 3 runs (66 to 68 atoms): 15 to 409 s each on 16 vCPUs (AMD EPYC).", "r²SCAN+rVV10 single point on a slab, with a search for lower electronic states, 2 runs (66 to 68 atoms): 109 to 177 s each on 16 vCPUs (AMD EPYC).", "optB88-vdW single point on a slab, with a search for lower electronic states, 2 runs (66 to 68 atoms): 31 to 65 s each on 16 vCPUs (AMD EPYC).", "RPBE single point on a slab, with a search for lower electronic states, 2 runs (66 to 68 atoms): 29 to 74 s each on 16 vCPUs (AMD EPYC).", "rev-vdW-DF2 force constants of an adsorbate by finite differences in the DFT code (68 atoms): 233 s on 16 vCPUs (AMD EPYC)."]}